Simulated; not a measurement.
{"material": "amorphous Al₆₅Nb₃₅ oxide", "family": "amorphous high-κ oxides", "design": {"base": "Al", "second": "Nb", "second_percent": 35, "third": null, "third_percent": 0, "fourth": null, "fourth_percent": 0, "nitrogen": 0}, "nominal_atomic_percent": {"Al": 22.81, "Nb": 12.28, "O": 64.91}, "method": "One cell of this glass, which learned potentials quenched from the melt and DFT then relaxed. One cell's values scatter about the glass's. Springs kept the hot anions from pairing. So fast a quench leaves more disorder than a real glass has, and the composition may really crystallise or unmix. VASP then calculated the cells in r²SCAN+rVV10 at one k-point, without spin. A cell counts as relaxed if no force is over 0.15 eV/Å. A learned potential proposes how the ions follow a strain or a field, and directions in which it slides are pinned. That can leave one cell's modulus a fifth too high. The moduli are Voigt's averages, an upper bound. Neighbours are counted within 1.32 times the cation's usual distance to its three nearest anions, and their means are over the cations. The mean bond length averages each kind of bond's median. The formation energy is from the elements' crystals and molecules, whose runs had their own cutoff and k-meshes, with no correction. The electrons' responses are plain r²SCAN's. The spectrum is of independent electrons on a finer mesh, with the empty bands raised by HSE06's shift. Tauc's line is fitted where α is 30,000 to 200,000 per cm, and no gap is given where it ends well below the cells' lowest transitions. The index is at 633 nm, from ε∞ in a finite field, with that spectrum's dispersion.", "check_against_measurements": {"summary": "Against measurements on dense films and bulk glasses of oxides and oxynitrides, this method's mean error, and its root-mean-square error in a change, were: density 1% low and 5% (45 cases); Young's modulus 18% low and 21% (29 cases); index 1% high and 3% (34 cases); dielectric constant κ 3% low and 37% (76 cases); Tauc gap 13% low and 23% (31 cases, and 1 with no value). Over amorphous materials of all sorts, they were 1% high and 2% for 50 bond lengths, and 1% high and 13% for 53 coordination numbers. No formation energy or thermal conductivity was compared.", "properties": {"density": {"bar": "met", "least_change_taken_as_resolved": "12%"}, "Young's modulus": {"bar": "missed, with an error in a change of 21% (23% among films), against a bar of 11% and 64% for predicting no change", "least_change_taken_as_resolved": "26%"}, "refractive index": {"bar": "missed, with an error in a change of 4.1% among films, against a bar of 3.5% and 19% for predicting no change", "least_change_taken_as_resolved": "7%"}, "dielectric constant κ": {"bar": "missed, with an error in a change of 37% (45% among films), against a bar of 15% and 90% for predicting no change", "least_change_taken_as_resolved": "57%"}, "Tauc gap": {"bar": "missed, with an error in a change of 23%, against a bar of 9% and 39% for predicting no change", "least_change_taken_as_resolved": "26%"}, "mean bond length": {"bar": "missed, with an error in a change of 2.7% among films, against a bar of 2% and 22% for predicting no change", "least_change_taken_as_resolved": "4%"}, "mean coordination number": {"bar": "missed, with an error in a change of 13% (15% among films), against a bar of 10% and 69% for predicting no change", "least_change_taken_as_resolved": "17%"}}}, "atoms_in_the_cell": {"Al": 22, "Nb": 12, "O": 63}, "density_g_per_cm3": 3.807, "youngs_modulus_gpa": 112.523, "mean_coordination": 5.029, "mean_bond_length_angstrom": 1.888, "formation_energy_ev_per_atom": -3.045, "static_dielectric_constant": 12.267, "refractive_index": 1.906, "tauc_gap_ev": 4.11, "bulk_modulus_gpa": 71.36, "shear_modulus_gpa": 45.475, "electronic_dielectric_constant": 3.501, "hse06_gap_between_levels_at_gamma_ev": 4.002, "failures": [], "structure_from_the_learned_potential": {"cubic_cell_side_angstrom": 10.608, "positions_angstrom": {"Al": [[2.471, 7.309, 5.21], [1.753, 7.596, 10.267], [9.828, 2.902, 9.857], [1.468, 10.464, 1.411], [5.449, 7.64, 6.709], [2.947, 2.827, 0.952], [8.446, 3.024, 1.478], [0.282, 2.773, 7.451], [9.192, 0.01, 0.357], [8.878, 0.496, 8.015], [2.133, 2.601, 5.376], [2.38, 3.833, 8.662], [3.506, 6.366, 8.075], [4.476, 8.72, 10.081], [3.441, 8.182, 2.402], [6.435, 1.611, 3.003], [3.656, 10.465, 3.888], [6.648, 8.466, 1.012], [5.776, 7.583, 3.726], [8.084, 4.177, 3.95], [0.814, 9.708, 8.984], [8.192, 7.233, 5.685]], "Nb": [[5.418, 2.663, 5.623], [1.523, 5.828, 2.146], [8.806, 9.412, 3.002], [9.175, 6.13, 1.137], [5.663, 4.452, 1.969], [0.79, 10.432, 5.703], [10.506, 5.019, 5.218], [8.965, 1.532, 4.889], [7.122, 6.748, 9.038], [5.483, 0.24, 8.107], [5.396, 3.888, 8.972], [10.575, 6.32, 8.066]], "O": [[9.126, 1.748, 0.382], [7.849, 9.766, 0.998], [3.702, 7.128, 6.439], [2.033, 2.962, 7.127], [1.646, 9.441, 10.526], [9.419, 0.034, 6.422], [2.593, 7.213, 1.172], [7.815, 0.498, 3.345], [1.81, 5.666, 8.577], [4.34, 8.668, 3.954], [3.883, 4.623, 8.018], [8.629, 5.72, 4.747], [3.771, 3.236, 5.059], [7.282, 1.503, 5.637], [2.588, 9.757, 2.59], [9.205, 6.365, 9.333], [9.29, 4.181, 0.356], [4.353, 10.358, 9.498], [1.093, 3.838, 4.473], [10.189, 0.052, 4.109], [0.792, 3.2, 9.233], [10.317, 10.155, 1.637], [9.78, 7.009, 6.591], [0.307, 1.876, 5.829], [0.759, 7.961, 8.746], [8.962, 2.735, 3.134], [6.955, 8.416, 2.782], [5.795, 2.165, 9.06], [9.355, 7.711, 2.064], [3.319, 7.629, 9.35], [6.724, 2.564, 1.533], [6.196, 8.341, 9.82], [2.578, 6.819, 3.507], [4.254, 3.301, 2.099], [7.103, 4.866, 8.982], [8.759, 8.54, 4.606], [5.44, 4.85, 0.201], [10.419, 5.529, 2.848], [2.007, 4.268, 1.474], [1.584, 8.826, 5.281], [3.485, 3.239, 9.94], [0.467, 6.441, 0.503], [1.273, 10.509, 7.535], [5.964, 3.78, 6.917], [1.298, 6.131, 5.746], [5.362, 6.596, 8.16], [10.393, 4.523, 7.134], [7.288, 0.088, 8.486], [2.411, 0.784, 4.897], [9.805, 10.289, 9.339], [9.377, 2.178, 8.256], [7.517, 6.86, 0.508], [7.822, 4.859, 2.251], [1.981, 1.454, 1.175], [5.007, 0.937, 3.7], [4.795, 8.578, 1.224], [9.012, 3.43, 5.358], [5.283, 6.1, 2.85], [6.432, 3.36, 3.939], [5.311, 9.328, 7.051], [7.55, 7.555, 7.414], [6.391, 7.198, 5.293], [4.698, 1.311, 6.746]]}}, "structure_relaxed_by_dft": {"cubic_cell_side_angstrom": 10.582, "positions_angstrom": {"Al": [[2.41, 7.238, 5.309], [1.759, 7.503, 10.249], [9.793, 2.899, 9.799], [1.46, 10.418, 1.406], [5.465, 7.609, 6.739], [2.945, 2.815, 0.941], [8.409, 3.033, 1.434], [0.299, 2.725, 7.429], [9.154, 0.016, 0.333], [8.866, 0.471, 7.978], [2.109, 2.655, 5.332], [2.383, 3.792, 8.645], [3.516, 6.333, 8.082], [4.454, 8.712, 10.078], [3.408, 8.135, 2.434], [6.403, 1.616, 2.959], [3.642, 10.438, 3.876], [6.621, 8.442, 1.014], [5.743, 7.577, 3.725], [8.056, 4.178, 3.896], [0.847, 9.685, 8.966], [8.135, 7.236, 5.654]], "Nb": [[5.389, 2.677, 5.582], [1.509, 5.76, 2.215], [8.783, 9.387, 2.985], [9.18, 6.115, 1.15], [5.636, 4.461, 1.933], [0.806, 10.42, 5.685], [10.39, 5.056, 5.258], [8.961, 1.535, 4.831], [7.15, 6.727, 9.026], [5.467, 0.247, 8.105], [5.402, 3.919, 8.908], [0.045, 6.299, 7.982]], "O": [[9.078, 1.752, 0.345], [7.816, 9.746, 0.985], [3.707, 7.135, 6.473], [2.037, 2.944, 7.095], [1.645, 9.362, 10.519], [9.429, 0.028, 6.39], [2.578, 7.122, 1.221], [7.786, 0.51, 3.332], [1.81, 5.632, 8.685], [4.329, 8.668, 3.95], [3.854, 4.594, 7.952], [8.53, 5.732, 4.682], [3.753, 3.267, 5.018], [7.318, 1.551, 5.629], [2.551, 9.712, 2.605], [9.226, 6.391, 9.232], [9.281, 4.188, 0.327], [4.33, 10.352, 9.497], [1.111, 3.98, 4.475], [10.182, 0.045, 4.071], [0.808, 3.127, 9.213], [10.281, 10.156, 1.617], [9.733, 6.888, 6.46], [0.306, 1.909, 5.758], [0.805, 7.944, 8.668], [8.924, 2.726, 3.095], [6.938, 8.393, 2.782], [5.803, 2.198, 9.02], [9.37, 7.722, 2.068], [3.337, 7.577, 9.362], [6.688, 2.572, 1.491], [6.167, 8.308, 9.797], [2.507, 6.79, 3.592], [4.241, 3.292, 2.085], [7.151, 4.844, 8.982], [8.731, 8.539, 4.608], [5.419, 4.893, 0.172], [10.322, 5.51, 2.843], [1.954, 4.206, 1.493], [1.549, 8.776, 5.328], [3.502, 3.234, 9.913], [0.467, 6.398, 0.532], [1.28, 10.533, 7.527], [5.962, 3.806, 6.865], [1.318, 6.076, 6.019], [5.38, 6.51, 8.164], [10.348, 4.468, 7.157], [7.275, 0.096, 8.465], [2.399, 0.807, 4.864], [9.792, 10.235, 9.305], [9.355, 2.153, 8.205], [7.532, 6.864, 0.507], [7.777, 4.837, 2.199], [2.007, 1.42, 1.15], [4.994, 0.948, 3.704], [4.763, 8.554, 1.244], [9.047, 3.49, 5.288], [5.251, 6.098, 2.84], [6.416, 3.35, 3.902], [5.301, 9.297, 7.077], [7.523, 7.563, 7.385], [6.348, 7.177, 5.286], [4.715, 1.315, 6.71]]}}, "run_times": ["melt and quench on the learned potential PET-MAD-S 1.6 (with VASP's single points, to correct its pressure), 6 runs (97 to 102 atoms): 9,201 to 10,326 s each on 4 vCPUs (AMD EPYC).", "r²SCAN+rVV10 relaxation in VASP, 6 runs (97 to 102 atoms): 191 to 904 s each on 16 vCPUs (AMD EPYC, Intel Xeon).", "r²SCAN response to a field in VASP, 4 runs (97 to 102 atoms): 787 to 2,163 s each on 16 vCPUs (AMD EPYC, Intel Xeon).", "r²SCAN+rVV10 force constants in VASP, 4 runs (97 to 102 atoms): 379 to 895 s each on 16 vCPUs (AMD EPYC, Intel Xeon).", "r²SCAN+rVV10 elastic constants in VASP, 6 runs (97 to 102 atoms): 546 to 1,230 s each on 16 vCPUs (AMD EPYC, Intel Xeon).", "HSE06 levels in VASP, 4 runs (97 to 102 atoms): 145 to 209 s each on 16 vCPUs (AMD EPYC, Intel Xeon).", "r²SCAN optical spectrum in VASP, 4 runs (97 to 102 atoms): 487 to 768 s each on 16 vCPUs (AMD EPYC)."]}